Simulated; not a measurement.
{"formula": "C8H12N2O2", "space_group": "P2_1/c", "property": "Bader charges", "method": {"name": "r²SCAN+rVV10, with Bader's analysis of the density", "program": "our DFT code", "known_error": "In our tests on over 100 crystals, our DFT code's and VASP's mean charges of an element differed by 0.01 e in the median, and by about 0.3 e at most, in perchlorates, where our DFT code's match a calculation with all the electrons."}, "notes": ["Sites are numbered by element in the order of the structure's list, and are given only where an element's atoms differ by 0.05 e or more.", "A Bader charge is not an oxidation state: in a salt it's usually smaller, and in an alloy it also counts how the atoms share the space.", "Our own script averages the atoms' charges, and gives any maximum of the density on a bond between two like atoms of a non-metal or metalloid to those atoms.", "The remaining notes are on the crystal's structure and ground state.", "In a crystal of molecules, the gap in r²SCAN+rVV10 was typically 35 to 45% narrower than by G₀W₀ in our tests."], "values": {"mean_charges_e": {"C": 0.22, "H": 0.06, "O": -0.6, "N": -0.67}, "charges_of_unlike_sites_e": {"C1": 0.0, "C2": 0.0, "C3": 0.44, "C4": 0.44}, "mean_basin_volumes_Å3": {"C": 8.8, "H": 5.8, "O": 15.2, "N": 8.7}}, "structure": {"cell": {"a": 3.73, "b": 10.102, "c": 10.349, "beta": 97.72}, "sites": [["C", "4e", 0.0988, 0.0364, 0.2471], ["C", "4e", 0.1753, 0.2446, 0.9582], ["C", "4e", 0.3054, 0.0241, 0.3792], ["C", "4e", 0.339, 0.1217, 0.4736], ["H", "4e", 0.0343, 0.6318, 0.2676], ["H", "4e", 0.0035, 0.2333, 0.8655], ["H", "4e", 0.0216, 0.2258, 0.039], ["H", "4e", 0.0997, 0.0435, 0.7678], ["H", "4e", 0.2804, 0.0232, 0.1735], ["H", "4e", 0.3891, 0.1698, 0.9654], ["O", "4e", 0.4369, 0.6876, 0.8186], ["N", "4e", 0.4668, 0.5966, 0.9067]], "relaxed_in": "r²SCAN+rVV10", "starting_structure": "a measured one from the Crystallography Open Database"}, "ground_state": {"method": "r²SCAN+rVV10", "program": "our DFT code", "energy_above_hull_meV_per_atom": 277, "magnetic_order": "none"}, "notes_on_the_results": {"notes": ["The basins leave out 3% of the cell, where the density is under 0.001 electrons per bohr³."]}, "run_times": {"this_property": ["Our DFT code, r²SCAN+rVV10 single point with Bader charges (48 atoms, 96 k-points): 23 s on 16 vCPUs (AMD EPYC)."]}}